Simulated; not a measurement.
{"formula": "Sr2TiO4", "space_group": "I4/mmm", "property": "point defect", "of": {"defect": "Al on Ti's site"}, "method": {"name": "r²SCAN supercell at one k-point, searched from several starting structures in PBEsol, relaxed in VASP, given its energies by single points in our DFT code, corrected for its size, and set against HSE06's band edges", "program": "VASP 6.6.1 for the supercells' structures, with our DFT code for their energies, our DFT code for the band edges and the permittivity, and pydefect 0.10.1 for the correction", "known_error": "Twenty-four acceptors' levels were 0.26 eV from measured ones on average, and mostly too deep, and localised holes were up to 0.8 eV too deep; formation energies were 0.5 eV off for Schottky and Frenkel pairs, nearly all in halides, and a like calculation of neutral oxygen vacancies was 0.8 eV off. All those tests but the oxygen vacancies' had VASP's energies for the supercells, and not our DFT code's. The cells weren't relaxed again in our DFT code, which would usually change the energies only slightly. A capture's relaxation and emission peak are more sensitive to that."}, "notes": ["Charges from +3 to −1 were calculated, in a supercell of 63 atoms whose images lie 10.4 Å apart. There, at one mean-value k-point, away from Γ, VASP relaxed twelve defect structures with PBEsol, and then, with r²SCAN, the best at each charge that the defect held. A relaxation stops, often at its first step in the second functional, once it is predicted to gain under 4 meV more in the first or 8 meV in the second, and that gain is counted. One that runs out of steps may have up to 50 meV left. The size correction (after Kumagai and Oba) uses a static permittivity of 19 to 80 by axis.", "Only the nearest neighbours are listed, so longer bonds may be left out. In such a compound of Ti, HSE06's gap may be too wide as well as too narrow, and the levels' depths err with it. The edges' error also passes into the formation energies of charged states, and of those with a shallow or localised carrier.", "The remaining notes are on the crystal's structure and ground state.", "The gap in r²SCAN is typically 20 to 30% too narrow, by our tests."], "caution": "Some of these results are doubtful; see the notes after them.", "structure": {"cell": {"a": 3.889, "c": 12.584}, "sites": [["Sr", "4e", 0, 0, 0.3547], ["Ti", "2a", 0, 0, 0], ["O", "4c", 0, 0.5, 0], ["O", "4e", 0, 0, 0.1579]], "relaxed_in": "r²SCAN", "starting_structure": "a measured one from the Crystallography Open Database"}, "values": {"host_band_gap_eV": 3.52, "stable_charges": [0, -1], "further_charges_may_be_stable": true, "transition_levels": [{"charges": "0/-1", "above_valence_band_eV": 0.85, "below_conduction_band_eV": 2.66, "kind": "hole localised at the defect"}], "formation_energy_with_fermi_level_at_valence_band_top_eV": {"+1": null, "0": 0.78, "-1": 1.64}, "formation_energy_with_fermi_level_in_mid_gap_eV": -0.12, "growth_for_these_energies": {"favours_the_defect": "most", "chemical_potentials_from_elements_at_0_K_eV": {"Al": -7.09, "Ti": -9.32}, "in_equilibrium_with": ["O₂ gas at 1000 K and 1 bar", "solid SrO from the Materials Project", "solid Sr₁₀Al₆O₁₉ from the Materials Project"]}, "unpaired_electrons": {"0": 1, "-1": 0}, "capture_of_a_carrier": {"charge_before": 0, "captures": "electron", "zero_phonon_line_eV": 2.66, "relaxation_energy_eV": 0.92, "mean_phonon_energy_meV": 56, "huang_rhys_factor": 16.4, "classical_barrier_to_nonradiative_capture_eV": 0.82, "emission_peak_if_radiative_eV": 1.74, "emission_width_at_300_K_eV": 0.6}}, "ground_state": {"method": "r²SCAN", "program": "our DFT code", "energy_above_hull_meV_per_atom": 0, "magnetic_order": "none"}, "notes_on_the_results": {"notes": ["Aligned by the mean electrostatic potential, HSE06's valence-band top lies 0.70 eV below r²SCAN's, and its conduction-band bottom 0.41 eV above r²SCAN's, whose gap is 2.41 eV with the supercell's settings. Unless it is said below, a deep level stays put while those edges move, so its depth changes by that edge's shift.", "The formation energies and levels are from single points in our DFT code with r²SCAN, at the same k-point, on the structures that VASP relaxed: the perfect cell's and the defect's at charges of +2, +1, 0 and −1, and also as the trapped hole distorts it. The elements' energies are our DFT code's too, as the chemical potentials are. The structures, the spins, the orbitals that decide which states count and the relaxation that follows a capture are VASP's. So are r²SCAN's own gap and band edges above, and the energy by which the perfect crystal traps a carrier, which therefore compares only roughly with the energies here.", "At the level (0/−1) the hole is localised on a single O (one with 1 Al and 5 Sr neighbours). Its energy is taken from the orbital that it empties, in the distorted cell with that orbital filled, since r²SCAN would spread it out, and moves with the valence-band top from r²SCAN to HSE06. It isn't known whether the defect can turn positive, since no starting structure put a second hole into the first one's distortion.", "At a charge of −1, it has 6 O at 1.92 to 1.98 Å, where Ti had 6 O at 1.94 to 1.99 Å. At a charge of 0 the defect has the localised hole. 65% of its orbital is on one O, with 20% in all on two more O nearby. The first O's bond to Al, of 1.97 Å, hardly changes, and its 5 bonds to Sr, of 2.47 to 2.71 Å, lengthen by between 0.06 and 0.13 Å.", "At a charge of +1 it or the atoms near it can rearrange, but the best such structure that was found didn't come out stable: it has 6 O at 1.80 to 1.97 Å, where Ti had 6 O at 1.94 to 1.99 Å.", "At a charge of 0 the defect can capture an electron from the conduction-band bottom, which frees 2.66 eV. The atoms then move, by 2.2 amu^½ Å in mass-weighted distance, and give 0.92 eV to phonons, so the emission peaks at 1.74 eV. Of that relaxation, 0.37 eV is the correction for the cell's size, mostly for the ions' polarisation beyond it. The motion and its forces are only those within the cell. By the forces that set off that motion, the phonons' mean energy is 56 meV, and so the Huang–Rhys factor is 16. That makes the band 0.54 eV wide at half its height in the cold, and 0.60 eV at 300 K. The two states' parabolas cross 0.82 eV up, which is the classical barrier to capture without light. Any error in HSE06's gap passes into these energies. Stiff modes rule the phonons' mean energy, so the Huang–Rhys factor is a lower bound. In our tests in GaN, this method's emission peaks were 0.15 to 0.9 eV too low.", "At a charge of +2, r²SCAN's own state would be stable. It is left out, since this method can't put a further hole's energy on the same footing as the trapped first one's, so the defect may well turn positive.", "A state at a charge of +2 isn't counted, since this method can't put a further, loosely held hole on the same footing as the trapped first one.", "By this method a hole also traps itself in the perfect crystal, by 0.52 eV, so no more than the rest of its depth binds it to the defect.", "O₂ is taken as no richer than at 1000 K and 1 bar, and all else is at 0 K. With the Fermi level less than 1.88 eV below the conduction-band bottom its energy is below zero, so it would form until it had pushed the Fermi level back.", "With two or more holes, this defect may have a lower structure than the search found, since two O atoms can then bond, and not every pair was tried. So the values that this is likeliest to change aren't given, and the others are for the structures that were found.", "The remaining notes are on the crystal's structure and ground state.", "Learned potentials relaxed some other structures of this formula and put them higher, and DFT didn't calculate them, so one may still be lower."]}, "run_times": {"this_property": ["Our DFT code, r²SCAN single point, 7 runs: from 4 s (7 atoms, 100 k-points) to 2.6 min (63 atoms, 1 k-point, spin-polarised) on 4 vCPUs (Intel Xeon), summing to 9.4 min.", "Our DFT code, HSE06 single point with band energies (7 atoms, 147 k-points, bands at 4 k-points): 29 s on 16 vCPUs (AMD EPYC).", "Our DFT code, r²SCAN single point with band energies, 2 runs (7 atoms, 243 k-points): 5 s (bands at 4 k-points) and 7 s (bands at 19 k-points) on 4 vCPUs.", "Our DFT code, r²SCAN DFPT Γ-point phonons, permittivity and Born charges with their ground state (7 atoms, 147 k-points, further k-points of its own for the field's response): 22 s on 4 vCPUs (Intel Xeon 6975P-C).", "pydefect, finite-size charge corrections, 20 runs: 2 to 3 s each on 4 vCPUs (AMD EPYC), summing to 46 s.", "Its runs, timed or not, include those on the perfect crystal, and any on an element, but not those behind its hull of competing phases."]}}